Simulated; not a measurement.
{"formula": "FePd5Pt6", "space_group": "Cmmm", "property": "electric field gradients and quadrupole couplings", "method": {"name": "r²SCAN", "program": "our DFT code", "known_error": "In our tests on 74 crystals, none a known magnet or with a U, 83 quadrupole couplings lay typically 10% from the measured ones, but small ones can be far off, and in four salts with nearly degenerate d orbitals Fe's Mössbauer splittings were mostly 1.6 to 3 times too large."}, "notes": ["The gradients are for atoms at rest. Vzz is the tensor's principal value of largest size. A coupling is the size of eQVzz/h, for the isotope's tabulated quadrupole moment Q (Stone, IAEA, INDC(NDS)-0833, 2021). A site's number counts its element's sites in the structure's order. The gradients are calculated with harder PAW data than usual, which can change the gradients at elements other than Pt by about a tenth.", "Spin–orbit coupling is left out, which can move the gradients at and beside Pt. In our tests it moved some heavy elements' by next to nothing, and Bi's in Bi₂Se₃ by over half.", "The gradients are those of the magnetic state, whose order, uneven filling of the orbitals or slight distortion can give a site a gradient or an asymmetry that the structure's symmetry forbids. Where it makes a site's atoms differ, the largest is given. An NQR line leaves out the hyperfine field of that order, which would split it.", "The remaining notes are on the crystal's structure and ground state.", "r²SCAN puts the magnetic metals Cr, Fe and Co too low in energy beside many of their compounds, so one that has been made can seem unstable, most of all where that element is among its competing phases.", "r²SCAN can give a metal moments that are too large, or that the real one lacks, and can choose the wrong order."], "caution": "Some of these results are doubtful; see the notes after them.", "structure": {"cell": {"a": 3.887, "b": 11.706, "c": 7.866}, "sites": [["Fe", "2a", 0, 0, 0], ["Pd", "2d", 0, 0, 0.5], ["Pd", "4i", 0, 0.3366, 0], ["Pd", "4j", 0, 0.3347, 0.5], ["Pt", "4l", 0, 0.5, 0.2412], ["Pt", "8n", 0, 0.1651, 0.2461]], "relaxed_in": "r²SCAN", "starting_structure": "a guess, made by putting other elements into another crystal's structure, and relaxing or resizing it with learned potentials"}, "values": {"sites": {"Fe": {"Vzz_1e21_V_per_m2": -0.83, "asymmetry": 0.7}, "Pd1": {"Vzz_1e21_V_per_m2": 2.09, "asymmetry": 0.16, "isotope": "105Pd", "quadrupole_coupling_size_MHz": 33.3, "highest_NQR_line_MHz": 9.94}, "Pd2": {"Vzz_1e21_V_per_m2": 0.41, "asymmetry": 0.19, "isotope": "105Pd", "quadrupole_coupling_size_MHz": 6.48, "highest_NQR_line_MHz": 1.93}, "Pd3": {"Vzz_1e21_V_per_m2": -1.02, "asymmetry": 0.03, "isotope": "105Pd", "quadrupole_coupling_size_MHz": 16.2, "highest_NQR_line_MHz": 4.86}}}, "ground_state": {"method": "r²SCAN", "program": "our DFT code", "energy_above_hull_meV_per_atom": 4, "magnetic_order": "ferromagnetic"}, "notes_on_the_results": {"notes": ["At Pt1, a coarser mesh of k-points changes the gradient by 10%.", "At Pt2, a coarser mesh of k-points changes the gradient by 7%.", "By Löwdin's projections, Pt1's d orbitals hold 8.99 electrons, and dxy + dx²−y² − (dxz + dyz)/2 − dz² is +0.07, with z along the axis of Vzz; Pt2's d orbitals hold 8.99 electrons, and dxy + dx²−y² − (dxz + dyz)/2 − dz² is −0.07, with z along the axis of Vzz. These counts move charge from anions to cations, so they compare only between sites with like neighbours, and to about 0.03 electron. A positive imbalance makes Vzz more positive, but uneven p orbitals, which aren't counted, often outweigh it.", "The gradient at Pd1, Pd2, Pd3, Pt1 and Pt2 is what is left of large parts that cancel. In our repeats of gradients over 0.3 × 10²¹ V/m² that passed our other checks, our DFT code's and VASP's sizes differed by over a quarter at 3 of 36 sites of Pd and 12 of 55 of Pt.", "At Fe, Pd1, Pd2 and Pd3, a coarser mesh of k-points may change the gradient by up to a quarter, or by 0.04 × 10²¹ V/m² where it is small.", "Where the asymmetry is near 1, Vzz's sign and axis say little."]}, "run_times": {"this_property": ["Our DFT code, r²SCAN single point with electric field gradients, 2 runs (12 atoms, spin-polarised, 800 eV cutoff): 2.1 min (540 k-points) and 3.1 min (1,024 k-points) on 16 vCPUs (AMD EPYC).", "Our DFT code, r²SCAN single point (12 atoms, 540 k-points, spin-polarised): 54 s on 16 vCPUs (AMD EPYC).", "Together these used 98 vCPU-minutes."]}}